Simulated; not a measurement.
{"formula": "Ca4MgAl2Si3O14", "space_group": "P1", "property": "surface energy and band edges", "of": {"face": "(0 0 1)", "terminations": ["O, with CaSiO at 1.38 Å beneath it as cut", "O, with Ca at 1.13 Å beneath it as cut"]}, "method": {"name": "r²SCAN on a slab, with HSE06 for the band edges that are marked so", "program": "dft", "known_error": "We haven't tested such a face's values against measurement."}, "notes": ["The surface stress is rough: in our test on one face of a metal, it went from 0.8 to 1.9 N/m with the mesh and the thickness.", "The cut isn't flat, but goes round some atoms.", "The cut breaks 15.4 Ca–O (2.27 to 2.63 Å), 2.6 Al–O (1.75 Å) and 2.6 Mg–O (1.94 Å) bonds per nm², for the two new faces together.", "The slab's two sides differ, so its energy and stress are their means, and any pair of numbers is in the order of the terminations.", "The slab is bare and stoichiometric. A learned potential (PET-OMat) chose its cut and starting positions, from which r²SCAN relaxed it, with its middle held. A reconstruction may have been missed.", "The remaining notes are on the crystal's structure and ground state.", "The gap in r²SCAN is typically 20 to 30% too narrow, by our tests."], "caution": "Some of these results are doubtful; see the notes after them.", "structure": {"cell": {"a": 5.023, "b": 7.742, "c": 7.777, "alpha": 90.12, "beta": 89.68, "gamma": 89.62}, "sites": [["Ca", "1a", 0, 0, 0], ["Ca", "1a", 0.0238, 0.3421, 0.332], ["Ca", "1a", 0.0233, 0.849, 0.5247], ["Ca", "1a", 0.0347, 0.5292, 0.8442], ["Mg", "1a", 0.5222, 0.1776, 0.6641], ["Al", "1a", 0.5291, 0.6765, 0.1741], ["Al", "1a", 0.5688, 0.8137, 0.8133], ["Si", "1a", 0.4626, 0.0313, 0.3042], ["Si", "1a", 0.4741, 0.3224, 0.0303], ["Si", "1a", 0.585, 0.5349, 0.5222], ["O", "1a", 0.2275, 0.8096, 0.8139], ["O", "1a", 0.266, 0.5389, 0.5169], ["O", "1a", 0.3056, 0.0904, 0.477], ["O", "1a", 0.3316, 0.2924, 0.8483], ["O", "1a", 0.3312, 0.4989, 0.1093], ["O", "1a", 0.3242, 0.8483, 0.2467], ["O", "1a", 0.3469, 0.168, 0.1556], ["O", "1a", 0.7083, 0.6628, 0.6683], ["O", "1a", 0.7283, 0.6058, 0.3442], ["O", "1a", 0.7257, 0.7455, 0.0046], ["O", "1a", 0.7294, 0.3513, 0.5545], ["O", "1a", 0.7383, 0.9995, 0.7567], ["O", "1a", 0.7804, 0.0276, 0.3053], ["O", "1a", 0.792, 0.3239, 0.039]], "relaxed_in": "r²SCAN", "starting_structure": "a calculated one from the Materials Project", "slab": {"atoms": 72, "thickness_A": 23.3, "surface_cell": {"a": 5.02, "b": 7.74, "gamma": 89.6}}}, "values": {"mean_surface_energy_J_per_m2": 1.86, "ionisation_energy_eV": null, "electron_affinity_eV": null, "mean_tensile_surface_stress_averaged_over_directions_N_per_m": 0.6, "outer_atoms_move_out_from_slab_middle_A": [{"O": -0.38}, {"O": -0.18}]}, "ground_state": {"method": "r²SCAN", "program": "dft", "energy_above_hull_meV_per_atom": 35, "magnetic_order": "none"}, "notes_on_the_results": {"notes": ["Those differ slightly, which adds to the error of any difference between the runs, and can by itself fail a check.", "Once relaxed, the slab seems to have an electric field inside, which tilts its levels from one face to the other. So its levels are unreliable, and aren't given as values.", "Relaxing moves O atoms by up to 1.1 Å, so the values are of a face that has rearranged, and may no longer end as it was cut.", "The slab has no gap, because its faces have states of their own or charge passes between them. Moments or a larger reconstruction could open a gap and lower the energy.", "Another cut of this face, which the learned potential puts about as low or lower, wasn't calculated to the end or failed a check."]}, "run_times": {"this_property": ["The learned potential PET-OMat, first guess at the structure, which DFT may not use (24 atoms): 20 s on 4 vCPUs (AMD EPYC).", "The learned potential PET-OMat, screening and relaxations of candidate slabs, 5 runs (at most 128 atoms): from 2.2 min (1 face) to 16 min (12 faces) on 16 vCPUs, summing to 36 min.", "r²SCAN single point, 21 runs: from 13 s (24 atoms, 48 k-points) to 6.7 min (72 atoms, 77 k-points, cell with vacuum) on 16 vCPUs, summing to 47 min.", "r²SCAN single point, 4 runs: from 31 s (24 atoms, 40 k-points) to 2.3 min (72 atoms, 9 k-points, cell with vacuum) on 4 vCPUs (Intel Xeon), summing to 4.2 min.", "r²SCAN single point (24 atoms, 637 k-points): 5 s on one H100 GPU.", "r²SCAN relaxation in a fixed cell, 5 runs (cell with vacuum): from 53 s (48 atoms, 12 k-points, 9 steps) to 5.5 min (72 atoms, 40 k-points, 8 steps) on 16 vCPUs, summing to 10 min.", "HSE06 single point with band energies (24 atoms, 16 k-points, bands at 1 k-point): 23 s on 16 vCPUs (Intel Xeon).", "r²SCAN single point with band energies, 2 runs (24 atoms, bands at 1 k-point): 19 s (16 k-points) and 25 s (24 k-points) on 4 vCPUs (Intel Xeon).", "r²SCAN single point with band energies (96 atoms, 9 k-points, bands at 20 k-points, cell with vacuum): 3.6 min on 16 vCPUs (Intel Xeon).", "HSE06 single point, 2 runs (cell with vacuum): 2.1 min (72 atoms, 4 k-points) and 2.9 min (48 atoms, 12 k-points) on 16 vCPUs (Intel Xeon).", "r²SCAN single point, 2 runs (96 atoms, cell with vacuum): 99 s (9 k-points) and 11 min (49 k-points) on 16 vCPUs (AMD EPYC).", "Together these used 31 vCPU-hours and 5 s of an H100.", "These runs were for 7 cuts of its faces together."]}}